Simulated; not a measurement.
{"formula": "Zr2Ni2Rh4B", "space_group": "I4/mmm", "property": "plasma frequency and Fermi velocity", "method": {"name": "r²SCAN", "program": "The DFT code and BoltzTraP2 26.3.1", "known_error": "In our tests on 28 metals, its plasma frequencies missed the measured ones by 13% in the median and were mostly too high, most of all in the magnets Fe and FeSn, at 1.7 and 2.6 times the measured."}, "notes": ["BoltzTraP2 interpolated the bands from 963 irreducible k-points. The sums over the Fermi surface are at 300 K, without spin–orbit coupling. The plasma frequency is Drude's, unscreened. All electrons are taken to have one mean free path λ, which isn't calculated. Correlations that make electrons heavier are left out.", "These are the figures of the magnetic order that is given, and can change much with that order."], "caution": "The crystal's structure or ground state is in some doubt; see the notes after the results.", "values": {"plasma_frequency_eV": 3.19, "rms_fermi_velocity_1e5_m_per_s": 3.06, "resistivity_times_mean_free_path_1e-16_ohm_m2": 17.9, "lowest_plasma_frequency_eV": 2.76, "highest_plasma_frequency_eV": 3.38, "resistivity_times_mean_free_path_along_best_axis_1e-16_ohm_m2": 16.0, "resistivity_times_mean_free_path_along_worst_axis_1e-16_ohm_m2": 23.2, "spin_polarisation_of_current_percent": -5}, "structure": {"cell": {"a": 5.66, "c": 7.646}, "sites": [["Zr", "4d", 0, 0.5, 0.25], ["Ni", "4e", 0, 0, 0.2578], ["Rh", "8h", 0.257, 0.257, 0], ["B", "2a", 0, 0, 0]], "relaxed_in": "r²SCAN", "starting_structure": "a calculated one from the Alexandria database"}, "ground_state": {"method": "r²SCAN", "program": "dft", "energy_above_hull_meV_per_atom": 0, "magnetic_order": "ferromagnetic", "kind_of_order_is_decided_in_this_method": false}, "notes_on_the_results": {"notes": ["The plasma frequency is 3.38 eV in the ab plane and 2.76 along c, with a root mean square of 3.19.", "The resistivity times λ is 16.0 × 10⁻¹⁶ Ω m² in the ab plane and 23.2 along c, with a harmonic mean of 17.9.", "The mean plasma frequency is 2.20 eV for the majority spin and 2.31 eV for the minority spin, which add in squares. In these sums the two spins have 0.10 and 0.46 states per eV and atom, with root-mean-square velocities of 5.04 and 2.44 × 10⁵ m/s. With one relaxation time, the current's spin polarisation is 5%, in favour of the minority spin.", "The remaining notes are on the crystal's structure and ground state.", "The magnetic order is undecided, since the lowest states are too close to rank with confidence. DFT often gives a metal weak moments that the real one lacks, so this one's may not be real."]}, "run_times": {"this_property": ["r²SCAN single point with band energies, 8 runs (9 atoms, 9×9×9 k-mesh, spin-polarised): from 11 s (bands at 66 k-points) to 31 s (bands at 320 k-points) on 16 vCPUs (AMD EPYC), summing to 3.0 min.", "BoltzTraP2, band interpolation and Boltzmann transport, 4 runs (9 atoms, 18 bands): from 7 s (66 irreducible k-points) to 15 s (963 irreducible k-points) on 4 vCPUs (AMD EPYC), summing to 41 s.", "Together these used 50 vCPU-minutes."]}}